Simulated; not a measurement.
{"material": "amorphous SiO₂/largely crystalline HfO₂ with an oxide layer of 50% Al and 50% Po", "family": "dipole layers between amorphous silica and largely crystalline hafnia", "design": {"dopant": "Al", "codopant": "Po", "share": 50}, "added_cations_1e14_per_cm2": {"Al": 3.63, "Po": 3.63}, "method": "Learned potentials made this structure. NEP89 quenched the two films, and PET-MAD relaxed them, and then, with every mass set to 25 u, melted the middle of the stack at 5000 K, held it at 3200 K for 4.5 ps, cooled it to 1400 K in 9 ps and then to 100 K, and relaxed it. r²SCAN at 500 eV (PAW, Γ point, dipole correction) then relaxed it for up to 12 steps, towards 0.12 eV/Å. Atoms tagged 0 stayed where the potentials put them, and those tagged 2 moved as one body. The undoped stacks' and crystalline oxides' values were calculated beforehand in the DFT code, with the same PAW files. A threshold shift is the vacuum step of a blank, which is the same stack with a layer of HfO₂, less this stack's.", "check_against_measurements": "This method missed its check: for six elements, differences between mean shifts were 0.32 V off, where 0.25 was allowed and predicting no change gives 0.44. That supports a large change's direction, and not its size. The other quantities are unchecked. Measured with Al alone, in other stacks: +40 mV for each 10¹⁴/cm² (Suarez-Segovia et al., IEEE Electron Device Letters), and +0.12 V for 0.56 nm of its oxide (Zheng et al., IEEE Transactions on Electron Devices, 2022). No measured shift was compared for Po.", "limits": "There is no silicon channel, gate metal or fixed charge, and the layer was put at the interface by hand. The potentials have no explicit long-range electrostatics. PET-MAD's energies favour large dipoles more than r²SCAN's do, so it probably exaggerates differences between layers. The slab's free faces can set its gap. The melt's height is fixed by an assumed volume for each oxide, which the added thickness mostly repeats.", "note": "This is one small glass. Its step scatters from glass to glass by 0.6 to 1.2 V, depending on the layer, so only the mean of many is a prediction. A state's shares are as the DFT code divides it among the atoms, and another division would give other shares.", "zero_of_the_shifts": "The blank only adds HfO₂ to HfO₂, which should shift nothing, yet its vacuum step lies 0.26 ± 0.05 V from that of the stack with no layer, for an unknown cause. So the zero of these shifts is unsure by about that much, and those from the blank were mostly more negative than the measured ones.", "threshold_shift_of_all_cells_V": {"mean": -0.625, "standard_error": 0.078, "cells": 123, "mean_from_the_stack_with_no_layer": -0.358}, "r2SCAN": {"vacuum_step_hafnia_less_silica_eV": -1.336, "slab_gap_eV": 3.083, "highest_filled_state_shares": {"Si": 0.0, "O": 0.92, "Hf": 0.03, "Po": 0.04, "Al": 0.0}, "lowest_empty_state_shares": {"Si": 0.05, "O": 0.47, "Hf": 0.01, "Po": 0.47, "Al": 0.0}, "threshold_shift_V": 0.175, "largest_force_left_eV_per_angstrom": 0.142, "dopants": {"Al": {"effective_coordination_number": 4.63, "oxygen_bond_angstrom": 1.85, "share_of_its_oxygens_on_Si": 0.32, "share_of_its_oxygens_on_Hf": 0.68}, "Po": {"effective_coordination_number": 4.4, "oxygen_bond_angstrom": 2.147, "share_of_its_oxygens_on_Si": 0.37, "share_of_its_oxygens_on_Hf": 0.58}}, "Si_O_Si_bridges": 39, "oxygens_on_one_Si": 18, "O_O_bonds": 0}, "structure_from_the_learned_potentials": {"cell_angstrom": [10.5, 10.5, 30.0], "elements": "Si Si O O Si O Si O Si Si O O O O O O Si O O Si O O Si O O O O O Si O O O O Si O O Si Si O O Si O Si Si O O Si Si O O O O O O Si O O O O O O O Si O O Si O Si Si O O Si O O O O O O Hf O Hf O O O Hf O O O O O O O Hf O O Hf O O O Hf O Hf Hf Hf Hf O Hf O Hf Hf O Hf O O O O O Hf O O Hf Hf O O Hf Hf O O O O O O O O O Hf Hf O O O Hf O Hf Hf O Po Po O Po Al Al Al Al O O Po O O O O O O O O O O", "tags": "0101000011100001110111100100111111100110000111000101011000111001111011102221111221112111112212221111212212212112212121122121211112111222112111121111111111111111111111", "positions_angstrom": [[4.026, 0.804, 6.438], [9.571, 4.148, 15.554], [7.85, 9.579, 5.592], [8.286, 6.689, 9.987], [6.425, 9.243, 6.35], [7.815, 1.216, 8.806], [9.622, 6.257, 6.267], [5.628, 2.714, 9.085], [5.44, 6.143, 11.255], [4.132, 3.898, 12.273], [1.318, 6.97, 16.771], [0.784, 2.546, 5.747], [5.471, 4.987, 5.798], [0.204, 5.222, 5.567], [9.85, 6.064, 7.886], [6.216, 5.224, 10.189], [7.235, 2.643, 9.411], [1.48, 0.088, 10.109], [6.724, 6.075, 7.859], [7.428, 5.522, 9.18], [10.346, 4.574, 10.075], [3.811, 3.87, 10.668], [1.45, 5.09, 12.927], [9.876, 7.841, 5.92], [8.093, 5.905, 5.758], [4.285, 0.377, 14.449], [2.8, 4.302, 5.686], [1.184, 4.244, 7.76], [5.21, 6.25, 15.692], [2.027, 1.67, 13.969], [1.654, 6.35, 9.193], [2.764, 2.212, 9.114], [5.257, 5.07, 12.474], [4.049, 3.269, 9.182], [7.926, 3.995, 8.766], [3.598, 0.368, 7.971], [8.024, 10.09, 8.715], [2.408, 6.824, 10.549], [3.79, 2.592, 16.413], [4.524, 2.376, 6.282], [1.084, 0.961, 6.05], [5.212, 10.276, 5.966], [9.383, 9.387, 6.162], [7.871, 7.939, 10.99], [1.075, 5.98, 14.222], [4.389, 2.384, 12.769], [1.238, 4.073, 6.148], [2.177, 0.593, 8.76], [4.113, 4.438, 7.939], [5.6, 3.9, 17.853], [6.049, 7.687, 5.951], [3.996, 6.547, 10.657], [2.629, 0.649, 5.57], [8.007, 9.351, 10.145], [5.184, 3.402, 16.347], [6.734, 9.429, 7.952], [9.28, 9.691, 7.767], [1.032, 0.646, 7.638], [7.933, 2.651, 10.934], [2.894, 4.436, 13.149], [2.378, 8.409, 10.778], [10.432, 10.447, 5.469], [4.257, 4.004, 6.381], [5.314, 7.263, 14.443], [9.361, 5.717, 15.645], [1.914, 9.767, 11.498], [8.713, 8.331, 12.307], [0.467, 5.274, 8.78], [3.415, 1.178, 13.336], [6.347, 7.494, 11.508], [1.546, 6.127, 11.713], [6.55, 6.152, 6.265], [5.469, 9.71, 23.719], [7.935, 8.291, 22.377], [2.919, 9.834, 23.833], [2.165, 0.986, 17.468], [10.083, 0.804, 15.072], [0.221, 1.127, 21.862], [9.513, 9.666, 13.61], [10.442, 9.861, 23.876], [9.771, 1.287, 23.523], [0.556, 3.439, 15.574], [0.15, 8.178, 21.859], [9.022, 3.237, 14.252], [9.538, 4.624, 23.39], [4.834, 0.484, 18.306], [7.957, 4.642, 19.011], [8.506, 3.451, 16.577], [1.154, 9.815, 20.252], [0.051, 4.499, 18.26], [3.03, 6.491, 23.76], [7.959, 4.439, 22.206], [10.414, 0.857, 19.797], [0.534, 2.95, 23.669], [8.404, 6.317, 23.85], [6.69, 9.895, 22.15], [6.849, 1.673, 19.314], [10.368, 1.771, 17.912], [5.365, 4.918, 21.694], [8.318, 2.726, 18.441], [5.498, 1.235, 21.914], [5.048, 8.188, 19.666], [4.174, 8.173, 23.271], [1.864, 2.946, 22.144], [8.011, 1.756, 15.237], [2.686, 8.2, 21.857], [1.575, 9.897, 22.226], [3.746, 6.682, 16.363], [4.226, 0.987, 23.524], [6.794, 10.379, 18.157], [0.242, 4.635, 21.79], [9.596, 7.966, 23.428], [0.344, 6.377, 23.732], [5.438, 8.004, 21.653], [2.764, 4.738, 21.916], [4.248, 2.709, 20.102], [5.751, 1.677, 24.531], [4.721, 4.493, 19.564], [8.196, 8.648, 15.02], [8.621, 2.897, 24.232], [6.9, 6.265, 22.333], [9.794, 4.996, 19.999], [8.009, 0.807, 22.802], [10.46, 9.546, 18.107], [4.293, 4.874, 23.425], [7.469, 6.486, 18.336], [6.739, 8.423, 18.548], [6.445, 6.444, 16.686], [0.788, 6.547, 20.08], [3.45, 2.951, 23.594], [8.875, 10.017, 20.06], [3.066, 5.139, 18.71], [8.125, 0.896, 17.117], [5.522, 6.703, 23.707], [2.704, 1.082, 22.002], [1.657, 6.401, 22.162], [3.922, 0.566, 16.46], [5.822, 10.039, 20.276], [5.982, 4.23, 24.211], [1.461, 2.538, 20.004], [10.091, 8.278, 19.701], [5.777, 6.32, 19.566], [0.672, 10.481, 16.608], [6.811, 2.744, 23.292], [9.354, 2.738, 20.126], [6.338, 9.174, 14.405], [2.175, 7.696, 14.954], [7.752, 0.371, 13.802], [10.041, 2.636, 10.996], [0.361, 2.292, 14.044], [2.726, 6.65, 17.875], [5.227, 1.292, 20.02], [10.022, 7.16, 16.303], [9.296, 7.296, 17.911], [3.352, 7.954, 18.823], [1.587, 3.117, 17.97], [10.064, 1.363, 12.614], [5.821, 9.859, 16.305], [0.821, 9.454, 12.63], [0.467, 3.763, 12.655], [5.097, 4.678, 15.347], [2.454, 9.554, 16.065], [8.614, 6.73, 20.334], [0.142, 8.55, 15.219], [3.153, 0.118, 12.102], [6.183, 2.295, 15.721]]}, "structure_after_r2SCAN": {"cell_angstrom": [10.5, 10.5, 30.0], "elements": "Si Si O O Si O Si O Si Si O O O O O O Si O O Si O O Si O O O O O Si O O O O Si O O Si Si O O Si O Si Si O O Si Si O O O O O O Si O O O O O O O Si O O Si O Si Si O O Si O O O O O O Hf O Hf O O O Hf O O O O O O O Hf O O Hf O O O Hf O Hf Hf Hf Hf O Hf O Hf Hf O Hf O O O O O Hf O O Hf Hf O O Hf Hf O O O O O O O O O Hf Hf O O O Hf O Hf Hf O Po Po O Po Al Al Al Al O O Po O O O O O O O O O O", "tags": "0101000011100001110111100100111111100110000111000101011000111001111011102221111221112111112212221111212212212112212121122121211112111222112111121111111111111111111111", "positions_angstrom": [[4.026, 0.804, 6.438], [9.417, 4.103, 15.41], [7.85, 9.579, 5.592], [8.282, 6.67, 9.973], [6.425, 9.243, 6.35], [7.815, 1.216, 8.806], [9.622, 6.257, 6.267], [5.628, 2.714, 9.085], [5.418, 6.093, 11.226], [4.093, 3.856, 12.254], [0.886, 6.891, 16.676], [0.784, 2.546, 5.747], [5.471, 4.987, 5.798], [0.204, 5.222, 5.567], [9.85, 6.064, 7.886], [6.235, 5.177, 10.191], [7.226, 2.646, 9.396], [1.438, 0.062, 10.072], [6.724, 6.075, 7.859], [7.43, 5.501, 9.166], [10.341, 4.532, 10.047], [3.803, 3.857, 10.648], [1.375, 4.999, 12.834], [9.876, 7.841, 5.92], [8.093, 5.905, 5.758], [4.198, 0.278, 14.378], [2.8, 4.302, 5.686], [1.184, 4.244, 7.76], [4.76, 6.18, 15.63], [1.929, 1.597, 13.9], [1.651, 6.351, 9.164], [2.753, 2.204, 9.119], [5.209, 5.041, 12.461], [4.045, 3.259, 9.165], [7.932, 3.982, 8.734], [3.598, 0.368, 7.971], [8.024, 10.09, 8.715], [2.409, 6.797, 10.52], [3.629, 2.379, 16.339], [4.524, 2.376, 6.282], [1.084, 0.961, 6.05], [5.212, 10.276, 5.966], [9.383, 9.387, 6.162], [7.832, 7.906, 10.962], [0.925, 5.81, 14.13], [4.333, 2.337, 12.747], [1.238, 4.073, 6.148], [2.177, 0.593, 8.76], [4.113, 4.438, 7.939], [5.323, 3.854, 17.678], [6.049, 7.687, 5.951], [3.994, 6.509, 10.598], [2.629, 0.649, 5.57], [8.001, 9.336, 10.145], [4.912, 3.337, 16.168], [6.734, 9.429, 7.952], [9.28, 9.691, 7.767], [1.032, 0.646, 7.638], [7.91, 2.674, 10.919], [2.812, 4.349, 13.078], [2.388, 8.381, 10.748], [10.432, 10.447, 5.469], [4.257, 4.004, 6.381], [4.74, 7.284, 14.447], [9.134, 5.66, 15.407], [1.886, 9.734, 11.438], [8.645, 8.254, 12.306], [0.467, 5.274, 8.78], [3.344, 1.128, 13.294], [6.311, 7.456, 11.478], [1.54, 6.085, 11.668], [6.55, 6.152, 6.265], [4.963, 9.531, 23.598], [7.428, 8.112, 22.256], [2.413, 9.654, 23.712], [1.939, 0.856, 17.392], [9.937, 0.748, 14.974], [-0.294, 0.964, 21.738], [9.485, 9.647, 13.491], [9.936, 9.682, 23.755], [9.264, 1.108, 23.402], [0.399, 3.363, 15.518], [-0.363, 7.956, 21.714], [8.938, 3.15, 14.102], [9.031, 4.445, 23.269], [4.563, 0.183, 18.222], [7.598, 4.518, 18.852], [8.338, 3.38, 16.41], [0.619, 9.657, 20.137], [-0.261, 4.294, 18.128], [2.524, 6.312, 23.639], [7.452, 4.26, 22.085], [10.017, 0.793, 19.652], [0.028, 2.771, 23.548], [7.897, 6.137, 23.73], [6.184, 9.716, 22.029], [6.474, 1.58, 19.164], [10.086, 1.569, 17.76], [4.872, 4.727, 21.56], [7.94, 2.636, 18.238], [4.992, 1.056, 21.793], [4.647, 8.076, 19.505], [3.668, 7.994, 23.15], [1.357, 2.767, 22.023], [7.804, 1.72, 15.069], [2.18, 8.021, 21.736], [1.069, 9.718, 22.105], [3.348, 6.538, 16.438], [3.719, 0.808, 23.402], [6.67, 10.217, 18.159], [-0.261, 4.518, 21.648], [9.09, 7.787, 23.307], [-0.163, 6.197, 23.611], [4.916, 7.869, 21.515], [2.258, 4.559, 21.795], [3.87, 2.525, 19.826], [5.245, 1.498, 24.41], [4.352, 4.338, 19.409], [8.092, 8.381, 15.129], [8.115, 2.717, 24.111], [6.394, 6.086, 22.212], [9.421, 4.861, 19.799], [7.503, 0.627, 22.681], [10.225, 9.244, 17.834], [3.787, 4.695, 23.304], [7.054, 6.355, 18.183], [6.319, 8.251, 18.387], [6.111, 6.34, 16.47], [0.444, 6.421, 19.803], [2.944, 2.772, 23.473], [8.404, 9.958, 19.544], [2.662, 4.943, 18.615], [7.746, 0.872, 16.939], [5.016, 6.524, 23.586], [2.198, 0.903, 21.881], [1.151, 6.222, 22.041], [3.714, 0.357, 16.382], [5.546, 9.881, 20.157], [5.476, 4.05, 24.09], [1.056, 2.394, 19.904], [9.72, 8.097, 19.462], [5.378, 6.186, 19.467], [0.485, 10.334, 16.496], [6.305, 2.565, 23.171], [8.942, 2.599, 19.943], [6.248, 8.959, 14.434], [1.921, 7.491, 14.984], [7.594, 0.137, 13.821], [9.991, 2.593, 10.928], [0.242, 2.209, 13.976], [2.165, 6.503, 17.911], [4.869, 1.115, 19.84], [9.424, 7.282, 16.005], [8.845, 7.164, 17.708], [2.9, 7.796, 18.804], [1.306, 2.944, 17.846], [9.964, 1.263, 12.517], [5.672, 9.722, 16.22], [0.748, 9.429, 12.518], [0.412, 3.655, 12.542], [4.608, 4.622, 15.225], [2.278, 9.415, 15.954], [8.265, 6.611, 20.123], [-0.029, 8.529, 15.02], [3.106, 0.104, 12.031], [6.026, 2.44, 15.416]]}, "run_times": ["melt and quench of 2 cells with the learned potential PET-MAD, 64 runs (166 atoms): 2,505 to 5,119 s each on 4 vCPUs (AMD EPYC, Intel Xeon).", "r²SCAN relaxation, 127 runs (166 atoms): 404 to 3,787 s each on 16 vCPUs (AMD EPYC, Intel Xeon).", "HSE06 single point, 4 runs (166 atoms): 652 to 1,815 s each on 16 vCPUs (AMD EPYC, Intel Xeon)."]}